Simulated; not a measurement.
{"material": "amorphous As₁₃Se₄₈Te₃₉", "nominal_atomic_percent": {"As": 13.0, "Se": 48.0, "Te": 39.0}, "how_its_cells_were_made": "A learned potential (a NEP) cooled 6 melts of about 100 atoms (starting temperature 1200 K) at 0.7 K/ps, under 0.3 GPa, and another, PET-MAD, annealed them. VASP, in r²SCAN+rVV10 without spin, then relaxed each glass's atoms and volume at 0 K. The melts were cooled under a load, which was chosen to bring six trial glasses near their measured densities. So fast a quench leaves more disorder than a real glass has, and the composition may really crystallise or unmix.", "cell": "Number 5 of 6. One cell's values scatter about the glass's.", "atoms_in_the_cell": {"As": 12, "Se": 47, "Te": 38}, "structure": {"method": "A learned potential's quench, last relaxed in r²SCAN+rVV10 by our DFT code.", "cubic_cell_side_angstrom": 14.552, "positions_angstrom": {"As": [[14.49, 6.78, 5.24], [3.64, 13.73, 9.22], [1.65, 1.93, 8.94], [14.1, 0.08, 10.58], [2.83, 3.9, 0.68], [9.73, 5.11, 4.08], [13.02, 0.44, 0.85], [1.11, 8.54, 13.11], [11.18, 12.47, 9.74], [4.38, 13.22, 0.94], [5.41, 8.07, 14.48], [10.85, 5.16, 9.75]], "Se": [[13.22, 4.97, 10.45], [9.44, 12.68, 13.07], [12.14, 6.75, 1.55], [0.3, 9.8, 4.1], [1.94, 5.09, 10.76], [7.12, 3.24, 13.35], [9.4, 14.11, 4.31], [12.85, 1.37, 8.89], [7.45, 9.11, 13.7], [5.97, 7.87, 2.28], [3.9, 13.65, 11.7], [2.71, 8.28, 9.77], [6.43, 12.16, 1.68], [11.77, 11.42, 3.9], [2.84, 5.78, 13.76], [12.51, 14.49, 12.37], [2.12, 7.23, 6.06], [13.25, 11.41, 12.21], [10.01, 12.17, 7.67], [14.15, 4.44, 5.56], [9.74, 11.21, 11.26], [1.79, 4.32, 8.56], [5.85, 13.21, 8.42], [5.9, 2.47, 11.43], [10.14, 7.24, 10.61], [13.59, 2.72, 0.29], [14.25, 12.03, 1.06], [14.35, 5.87, 1.95], [4.92, 4.1, 1.89], [3.91, 9.99, 14.41], [11.54, 5.66, 7.46], [10.65, 1.44, 9.78], [3.1, 13.47, 3.02], [9.69, 1.46, 0.76], [7.24, 5.59, 13.17], [13.32, 8.32, 12.43], [4.04, 1.51, 8.84], [5.32, 0.89, 0.62], [0.43, 8.78, 0.82], [7.92, 5.93, 5.41], [8.55, 5.01, 1.99], [12.66, 10.57, 9.44], [2.06, 13.99, 6.21], [0.66, 14.06, 0.41], [10.58, 12.23, 2.08], [13.11, 0.49, 3.3], [1.01, 1.87, 11.34]], "Te": [[4.91, 1.08, 4.48], [11.2, 2.13, 12.17], [13.94, 3.54, 2.93], [9.09, 8.61, 1.17], [6.07, 12.54, 12.27], [5.61, 9.44, 6.7], [3.44, 1.79, 13.69], [0.01, 12.64, 6.96], [13.14, 5.77, 12.82], [14.14, 12.58, 3.71], [8.16, 1.17, 2.73], [6.07, 5.4, 8.72], [11.09, 7.48, 3.83], [1.15, 11.21, 12.43], [7.49, 3.19, 9.52], [4.16, 6.27, 3.04], [4.55, 4.35, 6.59], [2.54, 9.7, 2.08], [1.04, 1.87, 5.97], [10.74, 2.76, 6.33], [4.41, 5.4, 11.59], [13.31, 7.56, 7.63], [7.99, 0.02, 12.13], [9.37, 7.87, 6.6], [6.72, 3.08, 5.51], [3.95, 11.51, 4.59], [2.13, 10.7, 9.72], [7.96, 9.92, 5.33], [11.08, 10.3, 0.46], [9.94, 5.82, 12.79], [11.59, 10.0, 7.1], [6.46, 12.6, 4.18], [6.15, 10.77, 9.1], [9.11, 0.68, 6.64], [2.72, 2.72, 3.87], [10.68, 3.94, 1.02], [4.99, 8.19, 11.04], [1.18, 9.89, 6.52]]}}, "density": {"method": "The volume that VASP's r²SCAN+rVV10 gave after the learned potential's quench.", "known_error": "It was about 4% under the measured density in 32 chalcogenide glasses and films.", "g_per_cm3": 5.1}, "thermal_conductivity": {"method": "Calculated by the harmonic theory of Allen and Feldman, in r²SCAN+rVV10 without spin, by our plane-wave PAW DFT code. That relaxed the cell's atoms again at its volume, to 0.003 eV/Å, and found its force constants by perturbation theory, at 300 eV and Γ. They were interpolated to 4×4×4 wavevectors. The long-ranged forces of the Born charges are left out in this cell, where the filled and empty levels at that k-point, which may be a defect's, lie within 0.5 eV, and the levels there are smeared by 0.05 eV. A mode's diffusivity sums its couplings to the others by the heat flux, and we gave that sum's delta function a Gaussian's standard deviation of 0.31 meV, which is four spacings of the lower half of the modes. The modes have Bose–Einstein statistics, and the structure is frozen at every temperature. Anharmonicity, the long free paths of sound waves, any electrons' heat and a film's interfaces are left out.", "known_error": "It usually reads low, and it failed its check on changes. For about 35 chalcogenide glasses and films at room temperature, it gave a median of about 0.75 of the measured value, and 0.6 to 1.15 for eight in ten. Most bulk selenides read about 0.7, as did Ge₂Sb₂Te₅, the best-measured film, while one laboratory's films and two Te-rich glasses mostly read high. It followed the changes among bulk Ge–Ga–Se glasses, but among like tellurides it did worse than assuming none. Other temperatures are unchecked, and many such glasses soften or crystallise below 600 K.", "cautions": ["Some of these results are doubtful; see the notes after them."], "at_300_k_w_per_m_k": 0.145, "along_x_y_and_z_at_300_k_w_per_m_k": [0.128, 0.179, 0.128], "by_temperature_w_per_m_k": {"100 K": 0.137, "150 K": 0.142, "200 K": 0.144, "250 K": 0.144, "300 K": 0.145, "400 K": 0.145, "500 K": 0.146, "600 K": 0.146}, "notes_on_the_results": {"cautions": ["In this cell, some interpolated modes away from Γ are imaginary, and are left out."]}}, "run_times": ["r²SCAN+rVV10 relaxation, perturbation theory and Allen–Feldman sums in our DFT code (97 atoms): 1,015 s on 16 vCPUs (AMD EPYC)."]}